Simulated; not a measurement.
{"material": "HfW₂ on ZnO(10-10)", "family": "contacts to zinc oxide and gallium oxide", "design": {"semiconductor": "ZnO", "face": "(10-10)", "contact": "HfW2"}, "name": "HfW₂ on ZnO(10-10)", "semiconductor": "ZnO", "semiconductor_face": "(10-10)", "contact": "HfW2", "contact_structure": "relaxed from COD 1538989", "contact_space_group": "Fd-3m", "spin": "none, so any magnetic order is left out", "terminating_element": null, "segregated_element": null, "method": "Periodic cells of alternating semiconductor and contact, each with two interfaces and its own orientation of the contact, which takes the strain. The learned potential PET-MAD chose each cell's endings and arrangement. Our DFT code then relaxed all but the semiconductor's middle in r²SCAN (PAW, 480 eV). A barrier joins r²SCAN's Fermi level to the bulk's HSE06 band edges through the electrostatic potential in that middle, with spin–orbit coupling in the valence edge. It and the interface energy are means of the cell's two interfaces. The interface energy is against the bulk semiconductor and the strained contact, whose strain energy is the learned potential's, at the chemical potentials given, which are in the middle of any range that is left free, and against the pure element for any added atoms. That with no reservoir has each cell at the potentials that favour it least, of those that the two crystals allow. A relaxation has settled once its forces are under 0.12 eV/Å and the next step promises under 0.03 eV, or once they are under 0.35 eV/Å and two steps have gained under 0.03 eV.", "check_against_measurements": {"summary": "This method failed its comparison with measurements on such contacts. Against published electron barriers of 28 contacts on ZnO and β-Ga₂O₃, it was 0.57 eV off (root mean square), and 0.28 eV too low on average. The difference between two contacts was 0.75 eV off, which is worse than the 0.25 eV of predicting none, as it makes barriers vary with the metal far more than measured ones do. Compounds and interface energies are unchecked. That comparison came before the search was made to favour stoichiometric faces, and a rerun of most of its cases was still worse than predicting none. The calculated gaps of ZnO and β-Ga₂O₃ are only 2.50 and 4.19 eV, against a measured 3.35 (as quoted in Allen's thesis, University of Canterbury, 2008) and 4.88 (as quoted by Mock et al., Physical Review B 96, 245205, 2017), so hole barriers are probably too low. So these values are this method's, and aren't known to be a real contact's.", "properties": {}}, "notes": ["every interface is clean and at 0 K; the search lets the outer 3 to 4 Å of each crystal mix, which for a reactive metal can take up most or all of the contact, as that may be only 11 Å thick", "the search is short and can miss the lowest arrangement, and the barriers have no image lowering or band bending", "the k-mesh is shifted to leave out the zone's centre, so states at a band's very edge aren't sampled; a negative barrier means that the Fermi level lies in the band, and its size is rough", "VASP supplied the band edges' small steps from the k-mesh to the true extrema, and the spin–orbit shift", "in choosing the cells, any more or less O than a stoichiometric face has was priced at whichever end of the semiconductor's range of chemical potentials favours it least"], "caution": "Some of these results are doubtful; see the notes after them.", "electron_barrier_eV": -0.47, "hole_barrier_eV": 2.97, "hse06_band_gap_eV": 2.5, "interface_energy_J_per_m2": -0.79, "interface_energy_with_no_reservoir_J_per_m2": 0.18, "values_are": "means over the cells", "cells_without_a_result": 0, "barrier_standard_error_eV": 0.66, "barrier_standard_error_is": "from the difference between a cell's two interfaces", "chemical_potentials_against_the_elements_eV": {"Zn": -1.64, "O": -1.64, "Hf": -0.25, "W": -0.12}, "cells": [{"contact_face": "(111)", "contact_strains_percent": [4.6, -2.6], "area_angstrom2": 50.8, "formula": "Hf18O49W26Zn46", "electron_barrier_eV": -0.47, "hole_barrier_eV": 2.97, "interface_energy_J_per_m2": -0.79, "rough_electron_barriers_at_the_semiconductors_upper_and_lower_faces_from_the_field_in_its_middle_eV": [0.19, -1.13], "depth_of_the_deepest_atom_whose_bonding_differs_from_the_bulks_angstrom": 5.8, "k_mesh": [6, 4, 1], "largest_force_eV_per_angstrom": 0.08, "relaxation_settled": true, "thickest_mixed_layer_angstrom": 1.6, "contact_atoms": 44, "contact_atoms_over_3.6_angstrom_from_the_semiconductors": 25, "structure_from_the_learned_potential": {"lattice_angstrom": [[0.0, 5.226, 0.0], [-9.716, 0.0, 0.0], [0.09, 1.939, 38.44]], "species": ["W", "W", "W", "W", "W", "W", "Hf", "Hf", "W", "W", "Hf", "Hf", "O", "O", "O", "Zn", "Zn", "Hf", "Hf", "Zn", "Zn", "O", "O", "Zn", "O", "O", "Zn", "O", "O", "Zn", "Zn", "Zn", "O", "Zn", "O", "Zn", "O", "Zn", "O", "Zn", "O", "Zn", "O", "Zn", "O", "Zn", "O", "Zn", "O", "Zn", "O", "Zn", "O", "Zn", "O", "Zn", "O", "Zn", "O", "Zn", "O", "Zn", "O", "Zn", "O", "Zn", "O", "Zn", "O", "Zn", "O", "Zn", "O", "Zn", "O", "Zn", "O", "Zn", "O", "Zn", "Zn", "Zn", "O", "O", "O", "O", "O", "Zn", "Zn", "O", "Zn", "Zn", "Zn", "Zn", "O", "O", "O", "O", "O", "Zn", "Zn", "Zn", "O", "Zn", "Zn", "O", "O", "O", "O", "Hf", "Hf", "W", "W", "Hf", "Hf", "W", "W", "W", "W", "W", "W", "Hf", "Hf", "W", "W", "Hf", "Hf", "W", "W", "W", "W", "W", "W", "Hf", "Hf", "W", "W", "Hf", "Hf"], "cartesian_positions_angstrom": [[-8.145, 1.697, -13.957], [-5.704, 0.36, -13.95], [-0.895, 2.974, -13.942], [-3.288, 4.299, -13.938], [-0.861, 0.365, -13.906], [-5.702, 2.987, -13.876], [-8.186, 4.314, -12.424], [-3.244, 1.626, -12.333], [-9.612, 1.747, -11.756], [-4.945, 4.299, -11.675], [-6.49, 1.502, -11.431], [-1.612, 4.175, -11.325], [-9.372, 3.586, -10.732], [-3.381, 3.217, -10.724], [-5.896, 2.895, -9.965], [-8.488, 0.604, -9.745], [-1.418, 1.138, -9.721], [-7.977, 3.216, -9.176], [-4.183, 2.062, -9.161], [-2.706, 5.06, -8.067], [-6.741, 0.283, -7.909], [-9.544, 3.226, -7.664], [-3.3, 3.238, -7.659], [-9.634, 5.289, -7.585], [-4.968, 1.06, -7.565], [-6.726, 3.49, -7.477], [-1.554, 2.557, -6.684], [-1.554, 0.565, -6.565], [-8.076, 0.709, -6.457], [-5.063, 2.852, -6.606], [-8.172, 2.636, -6.354], [-4.855, -0.077, -4.416], [-4.868, 3.245, -4.749], [-1.599, -0.029, -4.693], [-1.627, 3.198, -4.793], [-8.111, 0.029, -4.644], [-8.09, 3.298, -4.579], [-6.478, 2.62, -3.74], [-6.478, 0.64, -3.74], [-3.239, 2.62, -3.74], [-3.239, 0.64, -3.74], [0.0, 2.62, -3.74], [0.0, 0.64, -3.74], [-3.239, 0.008, -1.87], [-3.239, 3.253, -1.87], [0.0, 0.008, -1.87], [0.0, 3.253, -1.87], [-6.478, 0.008, -1.87], [-6.478, 3.253, -1.87], [-4.858, 2.62, -0.935], [-4.858, 0.64, -0.935], [-1.619, 2.62, -0.935], [-1.619, 0.64, -0.935], [-8.097, 2.62, -0.935], [-8.097, 0.64, -0.935], [-1.619, 0.008, 0.935], [-1.619, 3.253, 0.935], [-8.097, 0.008, 0.935], [-8.097, 3.253, 0.935], [-4.858, 0.008, 0.935], [-4.858, 3.253, 0.935], [-3.239, 2.62, 1.87], [-3.239, 0.64, 1.87], [0.0, 2.62, 1.87], [0.0, 0.64, 1.87], [-6.478, 2.62, 1.87], [-6.478, 0.64, 1.87], [0.0, 0.008, 3.74], [0.0, 3.253, 3.74], [-6.478, 0.008, 3.74], [-6.478, 3.253, 3.74], [-3.239, 0.008, 3.74], [-3.239, 3.253, 3.74], [-1.621, 2.62, 4.676], [-1.62, 0.634, 4.697], [-8.098, 2.625, 4.65], [-8.099, 0.654, 4.631], [-4.856, 2.622, 4.665], [-4.854, 0.643, 4.667], [-8.119, 5.198, 6.437], [-4.813, 5.208, 6.498], [-1.632, 5.213, 6.546], [-8.105, 3.232, 6.553], [-4.843, 3.23, 6.573], [-1.627, 3.227, 6.588], [-6.491, 0.627, 7.341], [-9.685, 0.612, 7.439], [-6.479, 2.595, 7.439], [-0.0, 2.588, 7.474], [-3.244, 0.597, 7.52], [-3.24, 2.578, 7.508], [-6.561, 5.133, 9.085], [-9.552, 5.159, 9.236], [-3.274, 5.15, 9.373], [-6.505, 3.178, 9.382], [-9.685, 3.189, 9.407], [-3.271, 3.163, 9.454], [-1.542, 0.568, 10.067], [-4.987, 0.51, 10.151], [-1.613, 2.543, 10.27], [-4.9, 2.472, 10.289], [-8.094, 2.556, 10.351], [-8.003, 0.555, 10.383], [-6.188, 5.194, 11.596], [-0.798, 0.137, 11.749], [-1.681, 2.783, 12.313], [-4.952, 2.77, 12.34], [-8.146, 2.871, 12.394], [-3.174, 0.437, 12.653], [-3.313, 3.725, 13.181], [-8.209, 1.001, 13.224], [-0.089, 3.58, 13.586], [-4.959, 1.063, 13.626], [-6.546, 3.593, 14.012], [-1.744, 1.084, 14.167], [-6.568, 1.006, 15.722], [-8.983, 4.912, 15.743], [-4.119, 2.304, 15.76], [-8.994, 2.306, 15.76], [-1.712, 3.663, 15.774], [-4.154, 4.908, 15.816], [-1.677, 1.009, 17.408], [-6.538, 3.611, 17.376], [-8.147, 1.005, 17.917], [-3.29, 3.617, 17.955], [-0.044, 3.622, 18.489], [-4.91, 1.004, 18.504], [-7.308, 4.924, 20.124], [-2.45, 2.312, 20.139], [-7.311, 2.31, 20.122], [-2.451, 4.924, 20.141], [-0.017, 1.007, 20.133], [-4.884, 3.618, 20.141], [0.001, 3.619, 21.767], [-4.857, 1.006, 21.783], [-6.464, 3.627, 22.328], [-1.607, 1.002, 22.327], [-8.082, 1.011, 22.843], [-3.228, 3.619, 22.877]]}, "structure_relaxed_in_r2scan": {"lattice_angstrom": [[0.0, 5.226, 0.0], [-9.716, 0.0, 0.0], [-0.019, 1.939, 38.526]], "species": ["W", "W", "W", "W", "W", "W", "Hf", "Hf", "W", "W", "Hf", "Hf", "O", "O", "O", "Zn", "Zn", "Hf", "Hf", "Zn", "Zn", "O", "O", "Zn", "O", "O", "Zn", "O", "O", "Zn", "Zn", "Zn", "O", "Zn", "O", "Zn", "O", "Zn", "O", "Zn", "O", "Zn", "O", "Zn", "O", "Zn", "O", "Zn", "O", "Zn", "O", "Zn", "O", "Zn", "O", "Zn", "O", "Zn", "O", "Zn", "O", "Zn", "O", "Zn", "O", "Zn", "O", "Zn", "O", "Zn", "O", "Zn", "O", "Zn", "O", "Zn", "O", "Zn", "O", "Zn", "Zn", "Zn", "O", "O", "O", "O", "O", "Zn", "Zn", "O", "Zn", "Zn", "Zn", "Zn", "O", "O", "O", "O", "O", "Zn", "Zn", "Zn", "O", "Zn", "Zn", "O", "O", "O", "O", "Hf", "Hf", "W", "W", "Hf", "Hf", "W", "W", "W", "W", "W", "W", "Hf", "Hf", "W", "W", "Hf", "Hf", "W", "W", "W", "W", "W", "W", "Hf", "Hf", "W", "W", "Hf", "Hf"], "cartesian_positions_angstrom": [[-8.1, 1.66, -14.038], [-5.659, 0.326, -14.024], [-0.836, 2.956, -14.031], [-3.243, 4.279, -14.004], [-0.81, 0.349, -13.992], [-5.668, 2.954, -13.976], [-8.16, 4.277, -12.502], [-3.228, 1.614, -12.407], [-9.605, 1.706, -11.822], [-4.879, 4.281, -11.766], [-6.468, 1.513, -11.507], [-1.536, 4.144, -11.438], [-9.35, 3.594, -10.728], [-3.285, 3.216, -10.76], [-5.895, 2.876, -10.026], [-8.442, 0.551, -9.822], [-1.396, 1.079, -9.76], [-8.037, 3.146, -9.142], [-4.174, 2.134, -9.216], [-2.809, 5.186, -8.012], [-6.743, 0.264, -7.964], [-9.539, 3.215, -7.671], [-3.315, 3.292, -7.714], [-9.661, 5.332, -7.65], [-4.924, 1.045, -7.646], [-6.723, 3.454, -7.511], [-1.59, 2.596, -6.701], [-1.555, 0.615, -6.564], [-8.089, 0.689, -6.491], [-5.053, 2.815, -6.621], [-8.156, 2.614, -6.346], [-4.856, -0.065, -4.453], [-4.87, 3.243, -4.769], [-1.598, -0.016, -4.708], [-1.625, 3.214, -4.803], [-8.11, 0.033, -4.672], [-8.094, 3.298, -4.584], [-6.478, 2.62, -3.74], [-6.478, 0.64, -3.74], [-3.239, 2.62, -3.74], [-3.239, 0.64, -3.74], [0.0, 2.62, -3.74], [0.0, 0.64, -3.74], [-3.239, 0.008, -1.87], [-3.239, 3.253, -1.87], [0.0, 0.008, -1.87], [0.0, 3.253, -1.87], [-6.478, 0.008, -1.87], [-6.478, 3.253, -1.87], [-4.858, 2.62, -0.935], [-4.858, 0.64, -0.935], [-1.619, 2.62, -0.935], [-1.619, 0.64, -0.935], [-8.097, 2.62, -0.935], [-8.097, 0.64, -0.935], [-1.619, 0.008, 0.935], [-1.619, 3.253, 0.935], [-8.097, 0.008, 0.935], [-8.097, 3.253, 0.935], [-4.858, 0.008, 0.935], [-4.858, 3.253, 0.935], [-3.239, 2.62, 1.87], [-3.239, 0.64, 1.87], [0.0, 2.62, 1.87], [0.0, 0.64, 1.87], [-6.478, 2.62, 1.87], [-6.478, 0.64, 1.87], [0.0, 0.008, 3.74], [0.0, 3.253, 3.74], [-6.478, 0.008, 3.74], [-6.478, 3.253, 3.74], [-3.239, 0.008, 3.74], [-3.239, 3.253, 3.74], [-1.62, 2.621, 4.688], [-1.619, 0.634, 4.704], [-8.097, 2.625, 4.657], [-8.1, 0.653, 4.633], [-4.857, 2.623, 4.668], [-4.853, 0.646, 4.658], [-8.119, 5.21, 6.454], [-4.798, 5.216, 6.496], [-1.611, 5.223, 6.572], [-8.088, 3.24, 6.547], [-4.842, 3.239, 6.563], [-1.613, 3.233, 6.593], [-6.476, 0.641, 7.326], [-9.67, 0.62, 7.474], [-6.47, 2.604, 7.463], [0.025, 2.598, 7.489], [-3.237, 0.611, 7.517], [-3.24, 2.591, 7.51], [-6.514, 5.143, 9.074], [-9.539, 5.199, 9.315], [-3.276, 5.185, 9.395], [-6.478, 3.196, 9.392], [-9.628, 3.22, 9.393], [-3.287, 3.198, 9.427], [-1.546, 0.632, 10.085], [-4.986, 0.53, 10.192], [-1.589, 2.602, 10.206], [-4.886, 2.491, 10.33], [-8.063, 2.571, 10.39], [-7.937, 0.576, 10.36], [-6.287, 5.268, 11.62], [-0.999, 0.185, 11.848], [-1.65, 3.316, 12.066], [-4.962, 2.703, 12.377], [-8.089, 2.846, 12.414], [-3.054, 0.475, 12.711], [-3.372, 3.711, 13.194], [-8.352, 1.002, 13.312], [-0.181, 3.541, 13.586], [-4.928, 1.004, 13.683], [-6.617, 3.575, 14.024], [-1.799, 0.976, 14.385], [-6.604, 0.979, 15.779], [-9.02, 4.875, 15.814], [-4.151, 2.293, 15.84], [-9.029, 2.276, 15.829], [-1.736, 3.61, 15.804], [-4.202, 4.891, 15.86], [-1.73, 0.98, 17.483], [-6.594, 3.587, 17.416], [-8.184, 0.972, 17.99], [-3.338, 3.597, 18.018], [-0.086, 3.595, 18.54], [-4.958, 0.982, 18.548], [-7.352, 4.902, 20.164], [-2.498, 2.292, 20.18], [-7.357, 2.292, 20.156], [-2.501, 4.903, 20.177], [-0.068, 0.983, 20.165], [-4.932, 3.596, 20.173], [-0.054, 3.597, 21.788], [-4.906, 0.981, 21.809], [-6.518, 3.596, 22.335], [-1.67, 0.994, 22.337], [-8.138, 0.985, 22.868], [-3.286, 3.598, 22.899]]}}], "notes_on_the_results": {"notes": ["in cell 1 one or more of the contact's atoms have at least four O neighbours, as in their oxide, which the mixed layer's thickness can miss; the barrier is that of this reacted interface", "at electron barriers under 0.37 eV the Fermi level is inside r²SCAN's own conduction band, whose electrons may hold the barrier up", "in its cell the two crystals have mixed, so the interface isn't abrupt: the barrier there is that of the mixed layer found, and not of the contact's own crystal and face, and the interface energy includes the heat of that reaction, as far as this thin cell and short search let it go", "the search could add or remove atoms at the chemical potentials given, as if from a reservoir, and the interface energy includes what that gained; had the two crystals been their only source, with pure elements left over, the same cells would give 0.18 J/m², or less if those elements reacted in turn"]}, "run_times": ["structure search with the learned potential PET-MAD (139 atoms): 625 s on 16 vCPUs (AMD EPYC).", "r²SCAN relaxation in our DFT code (139 atoms): 706 s on 16 vCPUs (AMD EPYC).", "r²SCAN single point in our DFT code (139 atoms): 977 s on 16 vCPUs (AMD EPYC)."]}